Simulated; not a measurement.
{"formula": "AgRuSbO6", "space_group": "C2/c", "property": "magnetic ground state among collinear orders", "method": {"name": "r²SCAN", "program": "dft", "known_error": "On oxides and halides that come out as metals without a U in our tests, it told rightly whether a magnet has a net moment or is an antiferromagnet in 25 of 44, and gave moments to 32 of 38 that have no magnetic order. Its competing phases and elements may have used any of our builds. Put on one zero, their energies agreed within 0.13 meV per atom in nine of ten, but about one magnetic run in fifty ended in another state."}, "notes": ["The moments are spins alone, and a site's is that within a sphere whose radius is about 0.4 of its atom's shortest bond. That holds only a third to three quarters of a 4d or 5d ion's spin.", "A label such as O1 counts that element's sites, in the structure's order.", "The values with spin–orbit coupling rest on a further run, with no atom moved and the spins started along c. All the others leave it out.", "The polarisation is averaged over about 0.1 eV.", "Without a U, r²SCAN can turn an insulating oxide or halide with moments into a metal.", "The magnetic orders were compared without spin–orbit coupling, which is strong on Ru, and can change which is lowest.", "r²SCAN can give a metal moments that are too large, or that the real one lacks, and can choose the wrong order."], "caution": "Some of these results are doubtful; see the notes after them.", "values": {"magnetic_order": "ferrimagnetic", "kind_of_order_is_decided_in_this_method": false, "net_moment_μB_per_formula_unit": 2.0, "magnetisation_T": 0.21, "site_moments_μB": {"Ag": -0.36, "Ru": 1.38, "O1": 0.15}, "spin_polarisation_at_fermi_level_percent": 53, "with_spin_orbit": {"sizes_of_spin_moments_μB": {"Ag": 0.35, "Ru": 1.37, "O": {"from": 0.0, "to": 0.15}}, "net_spin_moment_μB_per_formula_unit": 2.0}, "without_it_on_the_same_k_points": {"sizes_of_spin_moments_μB": {"Ag": 0.36, "Ru": 1.38, "O": {"from": 0.0, "to": 0.15}}, "net_spin_moment_μB_per_formula_unit": 2.01}, "list_of_orders_from_another_structure_or_filling": [{"order": "parallel spins on Ru with Ag opposed", "energy_meV_per_magnetic_atom": 0}, {"order": "spins opposed in half of the Ru–Ru pairs at 5.17 Å and half at 5.40 Å", "energy_meV_per_magnetic_atom": 7.2}, {"order": "spins opposed in all of the Ru–Ru pairs at 5.17 Å and all at 5.40 Å", "energy_meV_per_magnetic_atom": 48}, {"order": "spins opposed in none of the Ru–Ru pairs at 5.17 Å and all at 5.40 Å", "energy_meV_per_magnetic_atom": 76}]}, "structure": {"cell": {"a": 5.331, "b": 8.862, "c": 9.552, "beta": 96.31}, "sites": [["Ag", "4a", 0, 0, 0], ["Ru", "4e", 0, 0.33, 0.25], ["Sb", "4e", 0, 0.665, 0.25], ["O", "8f", 0.1058, 0.4912, 0.1383], ["O", "8f", 0.1629, 0.1802, 0.1366], ["O", "8f", 0.1711, 0.1855, 0.6368]], "relaxed_in": "r²SCAN", "starting_structure": "a calculated one from the Alexandria database"}, "ground_state": {"method": "r²SCAN", "program": "dft", "energy_above_hull_meV_per_atom": 50}, "notes_on_the_results": {"notes": ["By their coarse meshes of k-points, the list's energies can be several meV off.", "The runs in the list of orders had another structure, spin state or filling of the orbitals than the ground state, so their energies don't measure the coupling of its spins.", "The crystal's relaxation began in space group P-31c with 18 atoms in the primitive cell, and didn't keep that symmetry.", "The magnetic order is undecided, since the lowest states are too close to rank with confidence. One of them has opposed spins and no net moment, and the values are for another.", "This is the lowest state found from 19 collinear starts. The list's distances and energies, per Ru, are from rougher runs with fewer k-points, on one structure close to the final one. With the two compared states relaxed and with the full k-points, the best other state whose large spins aren't parallel lies 0.2 meV per Ru higher. The list leaves out further states, from +83 up.", "The starting structure's symmetry leaves electrons in a partly filled degenerate level, so strains that split it were tried too, and led to this state.", "Parallel spins gain 69 meV per Ru on leaving the crystal's symmetry, under which the electrons share a degenerate level's orbitals equally. That comes from filling some of those orbitals rather than others, together with the distortion, and mostly from the filling if the atoms hardly move.", "The minority spin has a gap of 0.47 eV, with the Fermi level within 0.05 eV of its lower edge."]}}